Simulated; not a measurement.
{"formula": "BaWO4", "space_group": "I4_1/a", "property": "the optical frequencies, with the atoms that move in each", "method": {"name": "lattice dynamics at Γ, starting from the crystal as relaxed in revTPSS", "program": "VASP 6.6.1", "run_in": "revTPSS", "as_run": ["VASP calculated the vibrations at Γ from displacements in revTPSS, for the relaxed crystal."], "in_general": "The harmonic frequencies at the zone centre of the primitive cell are calculated in the ground state's own method and magnetic order, for a metal or an insulator. They leave out the longitudinal shift, anharmonicity and the rest of the zone, so they can't show that a crystal is stable. Against 15 or more crystals' measurements, r²SCAN's and HSE06's highest frequency was typically 2 or 3% off, more if soft. Our DFT code gives the force constants, or VASP the forces on displaced atoms, from which our own scripts take them. The scripts impose the crystal's symmetry and the acoustic sum rule, and find the modes."}, "notes": ["VASP calculated the vibrations at Γ from displacements in revTPSS, for the relaxed crystal."], "structure": {"origin_choice": 2, "cell": {"a": 5.655, "c": 12.69}, "sites": [["Ba", "4a", 0, 0.25, 0.125], ["W", "4b", 0, 0.25, 0.625], ["O", "16f", 0.1262, 0.0191, 0.704]], "relaxed_in": "revTPSS", "starting_structure": "a calculated one from the Materials Project"}, "values": {"lowest_optical_vibration_at_Γ_in_cm⁻¹": 57, "highest_vibration_at_Γ_without_the_longitudinal_shift_in_cm⁻¹": 920}, "notes_on_the_results": {"notes": ["Optical vibrations at Γ in cm⁻¹, each with the element that has the largest share of its kinetic energy: 57 (75% W), 75 (×2, 45% W), 97 (×2, 60% Ba), 100 (×2, 48% O), 112 (63% Ba), 126 (90% Ba), 128 (×2, 60% O), 152 (100% O), 189 (×2, 89% O), 199 (100% O), 257 (90% O), 291 (×2, 88% O), 317 (99% O), 320 (100% O), 335 (96% O), 340 (×2, 93% O), 366 (98% O), 373 (100% O), 788 (×2, 88% O), 794 (89% O), 799 (×2, 88% O), 820 (87% O), 919 (100% O), 920 (100% O). In a polar crystal these are the transverse frequencies.", "Each element's frequency in cm⁻¹, if one of its atoms moved in every primitive cell, all in step, with the other atoms held, as a root mean square over sites and directions: Ba 99, W 301 and O 509. The root mean square of all the frequencies at Γ, with the three acoustic ones as zero, is 435 cm⁻¹."]}, "run_times": {"this_calculation": ["VASP, revTPSS forces in one displaced cell for Γ phonons, 10 runs (12 atoms, 4×4×4 k-mesh): 92 s to 3.2 min each on 16 vCPUs, summing to 22 min."]}}